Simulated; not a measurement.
{"formula": "Ca3Mg2Cu2As4", "space_group": "P-3m1", "property": "refractive index and optical absorption", "method": {"name": "r²SCAN by independent particles, moved to HSE06's gap, without excitons, local fields, phonons or spin–orbit coupling", "program": "dft", "known_error": "In our tests on 54 crystals with direct gaps over 1.2 eV, it missed the refractive index measured below the gap by 3% on average, while Abbe numbers were about a quarter too high, and absorption near the edge was often only half the measured."}, "notes": ["The onsets share the error of HSE06's gap. In our tests on 80 compounds of Cu or Ag, HSE06 missed the measured gap by 0.35 eV on average, and was usually too narrow."], "caution": "Some of these results are doubtful; see the notes after them.", "structure": {"cell": {"a": 4.235, "c": 15.069}, "sites": [["Ca", "1a", 0, 0, 0], ["Ca", "2c", 0, 0, 0.2604], ["Mg", "2d", "1/3", "2/3", 0.4369], ["Cu", "2d", "1/3", "2/3", 0.8689], ["As", "2d", "1/3", "2/3", 0.1302], ["As", "2d", "1/3", "2/3", 0.6195]], "relaxed_in": "r²SCAN", "starting_structure": "a calculated one, made by putting other elements into a structure from the Materials Project or the Crystallography Open Database and relaxing it with the learned potential PET-OMat"}, "values": {"refractive_index_at_long_wavelengths": 3.09, "electronic_permittivity": 9.57, "refractive_index_at_589_nm": 3.68, "refractive_index_at_589_nm_by_polarisation": {"across c": 3.79, "along c": 3.48}, "birefringence_at_long_wavelengths": 0.195, "birefringence_at_589_nm": 0.313, "abbe_number": null, "onset_of_direct_absorption_at_1_per_μm_eV": 1.5, "onset_above_band_gap_eV": 0.58, "onset_of_direct_absorption_at_10_per_μm_eV": 2.53, "direct_absorption_at_589_nm_per_μm": 7.2, "efficiency_of_an_ideal_solar_cell_0.5_μm_thick_by_direct_absorption_percent": 16.4}, "ground_state": {"method": "r²SCAN", "program": "dft", "energy_above_hull_meV_per_atom": 10, "magnetic_order": "none"}, "notes_on_the_results": {"notes": ["Every transition is moved up by 0.39 eV, which makes the least direct gap 1.46 eV, as in HSE06. The band gap in HSE06 is 0.92 eV, and without phonons nothing is absorbed between the two.", "The transition across r²SCAN's least direct gap, at Γ, is allowed: its Kane energy 2|p|²/m is 7.51 eV, as a mean over polarisations (11 across c and 0.00 along c). That is summed over the 2 transitions within about 0.03 eV of the lowest.", "Some polarisation reaches 1 per μm at 1.48 eV, and at 2.47 eV all of them do, a spread of 0.98 eV. By axis, it is first reached at 1.48 eV across c and 2.47 eV along c.", "Up to 8 eV, the mean ε₂, smoothed, has peaks of 16 at 3.1 eV and 10 at 5.4 eV.", "Light of 589 nm lies above the direct gap, so the index there is the real part of a complex one, which we haven't tested and which can change fast with the wavelength. The mean index rises by 0.6606 from 656 to 486 nm, for an Abbe number of 4.1, which doesn't count, since the crystal absorbs at or near those wavelengths.", "Sunlight (AM1.5G) offers 51.9 mA/cm² above the band gap of 0.92 eV, of which a film 500 nm thick on a mirror, with no reflection at its front, absorbs 28.6 by direct transitions. With only the radiative loss of a perfect absorber with that gap, a film's efficiency would be 16.4%. With so indirect a gap a real film also absorbs with a phonon's help, as silicon does, and could be far more efficient.", "The remaining notes are on the crystal's structure and ground state.", "At its size, the gap in r²SCAN is typically 20 to 40% too narrow, by our tests, and can be under half the real one."]}, "run_times": {"this_property": ["HSE06 single point with band energies (11 atoms, 98 k-points, bands at 2 k-points): 40 s on 16 vCPUs (AMD EPYC).", "r²SCAN single point with independent-particle optics, 2 runs (11 atoms, 225 k-points): 27 s (1 k-point for the optics, 32 empty bands) and 6.5 min (60 empty bands) on 4 vCPUs (AMD EPYC).", "Together these used 38 vCPU-minutes."]}}